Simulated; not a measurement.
{"material": "amorphous SiO₂/largely crystalline HfO₂ with an oxide layer of 75% V and 25% Sr", "family": "dipole layers between amorphous silica and largely crystalline hafnia", "design": {"dopant": "V", "codopant": "Sr", "share": 25}, "added_cations_1e14_per_cm2": {"Sr": 1.81, "V": 5.44}, "method": "Learned potentials made this structure. NEP89 quenched the two films, and PET-MAD relaxed them, and then, with every mass set to 25 u, melted the middle of the stack at 5000 K, held it at 3200 K for 4.5 ps, cooled it to 1400 K in 9 ps and then to 100 K, and relaxed it. r²SCAN at 500 eV (PAW, Γ point, dipole correction) then relaxed it for up to 12 steps, towards 0.12 eV/Å. Atoms tagged 0 stayed where the potentials put them, and those tagged 2 moved as one body. The undoped stacks' and crystalline oxides' values were calculated beforehand in the DFT code, with the same PAW files. A threshold shift is the vacuum step of a blank, which is the same stack with a layer of HfO₂, less this stack's.", "check_against_measurements": "This method missed its check: for six elements, differences between mean shifts were 0.32 V off, where 0.25 was allowed and predicting no change gives 0.44. That supports a large change's direction, and not its size. The other quantities are unchecked. Measured with Sr alone, in other stacks: the most negative of five caps of unknown dose (Kirsch et al., Applied Physics Letters, 2008), whose shifts were 0.25 to 0.6 V in size (Sivasubramani et al., VLSI Symposium 2007). No measured shift was compared for V.", "limits": "There is no silicon channel, gate metal or fixed charge, and the layer was put at the interface by hand. The potentials have no explicit long-range electrostatics. PET-MAD's energies favour large dipoles more than r²SCAN's do, so it probably exaggerates differences between layers. The slab's free faces can set its gap. The melt's height is fixed by an assumed volume for each oxide, which the added thickness mostly repeats.", "note": "This is one small glass. Its step scatters from glass to glass by 0.6 to 1.2 V, depending on the layer, so only the mean of many is a prediction. A state's shares are as the DFT code divides it among the atoms, and another division would give other shares.", "zero_of_the_shifts": "The blank only adds HfO₂ to HfO₂, which should shift nothing, yet its vacuum step lies 0.26 ± 0.05 V from that of the stack with no layer, for an unknown cause. So the zero of these shifts is unsure by about that much, and those from the blank were mostly more negative than the measured ones.", "threshold_shift_of_all_cells_V": {"mean": -0.378, "standard_error": 0.071, "cells": 126, "mean_from_the_stack_with_no_layer": -0.111}, "r2SCAN": {"vacuum_step_hafnia_less_silica_eV": -2.139, "slab_gap_eV": 0.88, "highest_filled_state_shares": {"Si": 0.04, "O": 0.94, "Hf": 0.0, "V": 0.0, "Sr": 0.02}, "lowest_empty_state_shares": {"Si": 0.0, "O": 0.25, "Hf": 0.01, "V": 0.73, "Sr": 0.0}, "threshold_shift_V": 1.177, "largest_force_left_eV_per_angstrom": 0.067, "dopants": {"Sr": {"effective_coordination_number": 4.73, "oxygen_bond_angstrom": 2.49, "share_of_its_oxygens_on_Si": 0.58, "share_of_its_oxygens_on_Hf": 0.17}, "V": {"effective_coordination_number": 3.57, "oxygen_bond_angstrom": 1.71, "share_of_its_oxygens_on_Si": 0.27, "share_of_its_oxygens_on_Hf": 0.41}}, "Si_O_Si_bridges": 43, "oxygens_on_one_Si": 10, "O_O_bonds": 0}, "structure_from_the_learned_potentials": {"cell_angstrom": [10.5, 10.5, 30.0], "elements": "Si O Si O O Si Si O Si O O O O Si O Si O O O O Si O Si O O Si Si Si O O O O Si O O Si O O O Si O O O Si O Si O O O O O O O Si Si O O O O O O O Si Si Si O Si O O Si O O Hf Hf Hf Hf Hf O O O Hf Hf O Hf Hf O O O O O O Hf O O O O O O Hf Hf O Hf O O O O O O Hf O O O Hf O Hf O Hf Hf O O O O O Hf O Hf O O O O O Hf Hf O Hf Hf O O O O O O O O O O O V O V O O V Sr O O O O O O V V O O Sr O V O O", "tags": "1111001010010000000001011110000101010010101000101011001100011111111100112221222221112211211212121111121211121212221211212212121212211221211121221111111111111111111111111", "positions_angstrom": [[7.949, 5.217, 8.884], [9.804, 2.216, 16.511], [0.86, 1.143, 11.699], [8.89, 9.516, 12.366], [0.617, 8.298, 5.88], [5.634, 7.336, 8.56], [0.001, 3.596, 16.951], [6.863, 6.361, 9.01], [9.484, 8.222, 11.619], [8.092, 10.269, 7.956], [0.619, 5.64, 6.016], [4.925, 8.069, 9.814], [3.835, 1.949, 5.39], [0.667, 4.243, 6.846], [4.625, 6.351, 7.734], [8.202, 0.136, 6.362], [4.425, 3.103, 7.631], [7.179, 9.641, 5.55], [0.771, 4.534, 8.444], [8.822, 2.155, 8.59], [4.677, 1.736, 8.47], [1.836, 5.426, 12.89], [8.435, 2.931, 7.224], [2.329, 8.687, 9.943], [1.197, 3.77, 15.848], [0.516, 5.984, 12.127], [3.394, 2.509, 11.315], [1.352, 7.004, 6.476], [7.817, 1.752, 6.239], [5.42, 7.312, 5.388], [9.778, 3.491, 6.524], [10.153, 8.622, 10.152], [3.579, 0.453, 6.033], [3.877, 4.005, 11.675], [2.006, 3.444, 6.413], [3.611, 8.107, 10.74], [9.753, 10.49, 5.881], [1.272, 7.04, 8.109], [3.494, 6.636, 11.366], [5.799, 8.831, 5.954], [1.71, 0.222, 12.854], [2.869, 7.014, 5.927], [1.794, 2.457, 11.536], [7.788, 0.97, 9.005], [6.238, 1.427, 8.794], [0.658, 9.84, 6.378], [8.179, 4.592, 10.347], [2.009, 0.063, 5.823], [9.302, 6.061, 8.497], [0.725, 9.852, 7.987], [8.024, 0.528, 10.502], [7.324, 1.244, 12.982], [3.978, 0.544, 7.611], [3.627, 3.347, 6.235], [8.256, 5.419, 11.797], [0.98, 0.363, 10.308], [5.976, 8.555, 7.548], [4.214, 4.76, 5.636], [7.401, 4.099, 7.746], [0.208, 7.549, 12.508], [8.396, 7.04, 11.404], [3.908, 1.962, 9.895], [3.44, 5.416, 12.448], [0.353, 5.99, 8.979], [8.425, 0.585, 12.094], [9.42, 4.824, 16.949], [0.922, 9.438, 9.549], [4.255, 5.541, 13.783], [4.566, 9.791, 5.472], [4.319, 6.324, 6.132], [9.88, 1.413, 12.183], [0.757, 6.012, 10.516], [6.837, 4.391, 23.08], [9.424, 2.638, 24.178], [4.174, 9.64, 24.171], [2.59, 4.508, 19.141], [9.427, 9.637, 24.176], [8.278, 0.891, 24.604], [5.428, 6.138, 22.595], [2.706, 6.14, 22.791], [1.59, 4.391, 23.082], [5.182, 6.188, 20.417], [4.08, 4.464, 20.631], [10.393, 2.63, 20.376], [9.424, 6.136, 24.178], [5.468, 4.393, 24.555], [9.236, 0.935, 20.882], [1.346, 4.487, 20.834], [0.218, 7.892, 24.544], [3.876, 9.664, 18.576], [1.03, 6.455, 18.63], [1.591, 7.891, 23.075], [5.057, 0.602, 16.651], [8.276, 4.391, 24.606], [9.055, 6.12, 19.135], [0.217, 4.386, 24.552], [6.047, 2.288, 18.802], [1.325, 0.966, 20.916], [2.613, 7.923, 19.06], [2.472, 0.719, 19.071], [3.966, 0.708, 20.607], [6.84, 7.885, 23.076], [0.345, 1.189, 18.691], [2.704, 2.642, 22.795], [6.44, 0.937, 21.001], [0.5, 6.763, 16.003], [9.327, 4.384, 20.826], [0.179, 2.633, 22.596], [4.893, 2.565, 20.546], [7.958, 6.136, 22.784], [6.584, 7.851, 20.94], [5.425, 2.648, 22.595], [6.841, 0.89, 23.077], [2.703, 9.641, 22.783], [10.45, 9.767, 20.483], [5.467, 0.892, 24.543], [7.743, 0.85, 19.494], [5.178, 9.594, 20.485], [8.278, 7.883, 24.604], [8.657, 2.673, 19.106], [7.953, 2.642, 22.79], [3.027, 7.894, 24.602], [10.442, 10.119, 16.421], [4.174, 2.642, 24.181], [9.326, 8.023, 20.643], [1.588, 0.89, 23.077], [3.699, 6.186, 18.841], [3.027, 0.889, 24.602], [3.679, 9.94, 14.694], [0.176, 9.642, 22.591], [5.468, 7.891, 24.548], [7.885, 7.941, 19.201], [7.885, 4.508, 19.422], [3.027, 4.394, 24.612], [4.176, 6.141, 24.18], [0.008, 6.202, 20.547], [5.426, 9.636, 22.588], [1.4, 7.748, 20.911], [9.074, 9.842, 18.879], [6.554, 4.306, 20.879], [0.183, 6.136, 22.598], [1.343, 9.479, 19.062], [0.218, 0.885, 24.55], [7.95, 9.638, 22.794], [2.799, 8.274, 16.873], [3.845, 9.175, 12.008], [4.035, 7.943, 20.566], [2.715, 2.824, 16.221], [7.084, 5.018, 12.731], [6.27, 1.686, 17.086], [5.309, 8.432, 16.372], [4.045, 1.439, 12.45], [9.759, 0.653, 17.368], [6.0, 3.202, 13.569], [7.788, 0.811, 17.318], [6.417, 2.915, 16.057], [3.158, 2.612, 19.38], [0.693, 3.654, 18.46], [3.392, 4.087, 17.194], [8.859, 7.685, 17.272], [3.381, 10.432, 13.097], [4.09, 9.406, 16.541], [6.593, 9.602, 19.085], [9.743, 5.061, 12.443], [2.858, 6.068, 15.565], [2.523, 1.328, 17.074], [10.064, 6.51, 17.291], [6.593, 6.181, 18.969], [3.579, 2.669, 14.875]]}, "structure_after_r2SCAN": {"cell_angstrom": [10.5, 10.5, 30.0], "elements": "Si O Si O O Si Si O Si O O O O Si O Si O O O O Si O Si O O Si Si Si O O O O Si O O Si O O O Si O O O Si O Si O O O O O O O Si Si O O O O O O O Si Si Si O Si O O Si O O Hf Hf Hf Hf Hf O O O Hf Hf O Hf Hf O O O O O O Hf O O O O O O Hf Hf O Hf O O O O O O Hf O O O Hf O Hf O Hf Hf O O O O O Hf O Hf O O O O O Hf Hf O Hf Hf O O O O O O O O O O O V O V O O V Sr O O O O O O V V O O Sr O V O O", "tags": "1111001010010000000001011110000101010010101000101011001100011111111100112221222221112211211212121111121211121212221211212212121212211221211121221111111111111111111111111", "positions_angstrom": [[7.953, 5.224, 8.865], [9.861, 2.389, 16.331], [0.829, 1.143, 11.688], [8.893, 9.507, 12.362], [0.617, 8.298, 5.88], [5.634, 7.336, 8.56], [0.055, 3.773, 16.75], [6.863, 6.361, 9.01], [9.491, 8.22, 11.612], [8.092, 10.269, 7.956], [0.619, 5.64, 6.016], [4.932, 8.08, 9.81], [3.835, 1.949, 5.39], [0.667, 4.243, 6.846], [4.625, 6.351, 7.734], [8.202, 0.136, 6.362], [4.425, 3.103, 7.631], [7.179, 9.641, 5.55], [0.771, 4.534, 8.444], [8.822, 2.155, 8.59], [4.677, 1.736, 8.47], [1.839, 5.419, 12.85], [8.435, 2.931, 7.224], [2.326, 8.713, 9.912], [1.256, 3.945, 15.651], [0.507, 5.977, 12.11], [3.351, 2.503, 11.276], [1.352, 7.004, 6.476], [7.817, 1.752, 6.239], [5.42, 7.312, 5.388], [9.778, 3.491, 6.524], [10.154, 8.617, 10.148], [3.579, 0.453, 6.033], [3.859, 3.989, 11.626], [2.006, 3.444, 6.413], [3.591, 8.092, 10.689], [9.753, 10.49, 5.881], [1.272, 7.04, 8.109], [3.436, 6.599, 11.244], [5.799, 8.831, 5.954], [1.692, 0.205, 12.818], [2.869, 7.014, 5.927], [1.757, 2.464, 11.524], [7.788, 0.97, 9.005], [6.238, 1.427, 8.794], [0.658, 9.84, 6.378], [8.212, 4.596, 10.324], [2.009, 0.063, 5.823], [9.298, 6.072, 8.468], [0.725, 9.852, 7.987], [8.028, 0.525, 10.502], [7.308, 1.218, 12.984], [3.978, 0.544, 7.611], [3.627, 3.347, 6.235], [8.266, 5.419, 11.771], [0.94, 0.371, 10.3], [5.976, 8.555, 7.548], [4.214, 4.76, 5.636], [7.401, 4.099, 7.746], [0.215, 7.544, 12.497], [8.411, 7.038, 11.391], [3.873, 1.94, 9.876], [3.427, 5.42, 12.366], [0.345, 5.99, 8.962], [8.416, 0.572, 12.094], [9.491, 5.012, 16.763], [0.908, 9.445, 9.539], [4.287, 5.608, 13.662], [4.566, 9.791, 5.472], [4.319, 6.324, 6.132], [9.861, 1.413, 12.201], [0.728, 6.009, 10.503], [6.868, 4.582, 22.87], [9.455, 2.828, 23.969], [4.205, 9.831, 23.961], [2.648, 4.679, 18.951], [9.457, 9.828, 23.966], [8.308, 1.082, 24.394], [5.459, 6.329, 22.386], [2.737, 6.33, 22.581], [1.621, 4.582, 22.873], [5.227, 6.371, 20.207], [4.122, 4.645, 20.444], [10.434, 2.829, 20.166], [9.454, 6.327, 23.968], [5.499, 4.584, 24.345], [9.27, 1.128, 20.678], [1.38, 4.664, 20.628], [0.248, 8.083, 24.335], [3.94, 9.86, 18.413], [1.067, 6.632, 18.422], [1.621, 8.082, 22.865], [5.086, 0.799, 16.475], [8.307, 4.582, 24.397], [9.094, 6.312, 18.925], [0.248, 4.577, 24.342], [6.094, 2.465, 18.595], [1.364, 1.172, 20.711], [2.656, 8.098, 18.874], [2.521, 0.913, 18.875], [4.005, 0.896, 20.43], [6.87, 8.076, 22.866], [0.389, 1.366, 18.502], [2.734, 2.833, 22.585], [6.484, 1.133, 20.792], [0.576, 6.962, 15.809], [9.358, 4.578, 20.619], [0.21, 2.824, 22.387], [4.941, 2.744, 20.345], [7.989, 6.327, 22.575], [6.626, 8.033, 20.729], [5.456, 2.839, 22.385], [6.872, 1.081, 22.867], [2.734, 9.832, 22.573], [10.487, 9.975, 20.268], [5.497, 1.083, 24.334], [7.79, 1.049, 19.286], [5.22, 9.783, 20.282], [8.308, 8.074, 24.394], [8.707, 2.869, 18.89], [7.984, 2.833, 22.58], [3.058, 8.085, 24.392], [10.518, 10.302, 16.208], [4.205, 2.833, 23.971], [9.368, 8.227, 20.415], [1.619, 1.081, 22.867], [3.748, 6.358, 18.658], [3.058, 1.08, 24.392], [3.702, 10.02, 14.623], [0.207, 9.832, 22.381], [5.499, 8.082, 24.338], [7.929, 8.129, 18.974], [7.933, 4.698, 19.214], [3.057, 4.584, 24.402], [4.206, 6.332, 23.971], [0.04, 6.395, 20.335], [5.457, 9.827, 22.378], [1.439, 7.919, 20.709], [9.128, 10.047, 18.656], [6.595, 4.5, 20.667], [0.214, 6.326, 22.388], [1.406, 9.667, 18.883], [0.248, 1.076, 24.341], [7.981, 9.828, 22.584], [2.916, 8.402, 16.745], [3.824, 9.112, 11.994], [4.081, 8.126, 20.374], [2.761, 2.995, 16.032], [7.07, 5.035, 12.676], [6.321, 1.871, 16.88], [5.449, 8.63, 16.28], [4.014, 1.418, 12.39], [9.813, 0.815, 17.166], [5.986, 3.2, 13.417], [7.836, 1.005, 17.097], [6.448, 3.114, 15.869], [3.229, 2.793, 19.176], [0.753, 3.824, 18.258], [3.451, 4.252, 17.011], [8.916, 7.89, 17.07], [3.366, 10.415, 13.02], [4.195, 9.563, 16.44], [6.652, 9.797, 18.892], [9.738, 5.059, 12.448], [2.953, 6.243, 15.426], [2.56, 1.506, 16.89], [10.116, 6.704, 17.073], [6.633, 6.37, 18.754], [3.627, 2.816, 14.692]]}, "run_times": ["melt and quench of 2 cells with the learned potential PET-MAD, 64 runs (169 atoms): 2,301 to 7,429 s each on 4 vCPUs (AMD EPYC, Intel Xeon).", "r²SCAN relaxation, 128 runs (169 atoms): 111 to 795 s each on 16 vCPUs (AMD EPYC, Intel Xeon).", "HSE06 single point, 4 runs (169 atoms): 723 to 1,147 s each on 16 vCPUs (AMD EPYC, Intel Xeon)."]}